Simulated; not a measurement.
{"material": "amorphous Ga₀.₉Hf₀.₁O₁.₃₃N₀.₁₅ on Ge", "family": "amorphous insulators on silicon, germanium and other cubic channels", "design": {"channel": "Ge", "host": "Ga", "guest": "Hf", "share": 0.1, "nitrogen": 0.1}, "what": "one periodic stack of amorphous Ga₀.₉Hf₀.₁O₁.₃₃N₀.₁₅ and Ge(001), with two interfaces", "formula": "Ga54Hf6Ge88N10O94", "method": "A stack is periodic, with two abrupt interfaces on Ge(001), and has no native oxide, interlayer, hydrogen or fixed charge. The insulator has just enough extra anions to take the electrons of the faces' cut bonds. The insulator was melted and quenched between the faces by the learned potential PET-MAD, with every mass set to 25 u, under restraints that keep the channel whole, its back bonds free of anions, the anions apart and the film unpolarised. Then r²SCAN relaxed it for up to about eight steps at one k-point, with the channel's inner planes held, and lined up the two sides by the potentials at their atoms. The insulator's edges are medians over 6 cells of the glass alone, which PET-MAD quenched and r²SCAN relaxed. They are from PBE0 with 1/ε∞ of exact exchange, in one snapshot of PET-MAD's zero-point and 300 K vibrations. The channel's edges are HSE06's at r²SCAN's lattice, with the valence edge raised as spin–orbit coupling raises r²SCAN's. The code is our DFT code, but for the channel's lattice and spin–orbit shift and the glass's ε∞, which are VASP's.", "check_against_measurements": {"summary": "This method failed its check, against internal photoemission from one group on 12 channels and photoemission from seven groups on silicon. Between channels, a change in the insulator's conduction edge over the channel's valence edge was 0.68 eV off (root mean square), where 0.5 was allowed and predicting no change gives 0.70. A change of insulator was 0.69 eV off for electrons, against 0.64, and 0.87 for holes, against 0.92. Without silica, both were about twice as far off as predicting no change. Against internal photoemission, the conduction edges of insulators other than silica lay 0.5 eV too low on silicon, on average, and 0.5 eV too high on germanium. Barriers for holes were 0.7 eV too high on average, and Al₂O₃'s and HfO₂'s on silicon 0.9 to 2.3 eV too high. Nine of the alloy channels weren't compared, SiGe among them. The channel's gap, which the barrier for electrons subtracts, is unchecked, as are the density, the permittivity and the bonds.", "properties": {}}, "caveats": ["The potential feels no long-range field, and it sets where the ions near the interface end up, and so the interface's dipole. Melting eight pairs again in r²SCAN moved their mean barriers by up to 0.7 eV, and the standard errors leave that out.", "A stack has a gap if r²SCAN gives it over 0.3 eV at its one k-point. The others are averaged in, and the mean is unsound if they are the majority.", "By our own rule, a cell is partly crystallised if its cations' strongest Bragg peak is over half a perfect crystal's. Glassy ones have 0.15 to 0.4 of it, and some lie between.", "The hybrid's gaps of these glasses can miss those of real films by about 2 eV either way. Silica's is 9.9 eV against a measured 8.9 (Afanas'ev and Stesmans, 2000)."], "this_stack": {"electron_barrier_ev": 1.137, "hole_barrier_ev": 2.59, "r2scan_gap_at_one_k_point_ev": 0.618}, "mean_of_all_stacks": {"electron_barrier_ev": 0.589, "hole_barrier_ev": 3.138, "percent_with_a_gap": 100.0}, "partly_crystallised": false, "strongest_bragg_peak_of_the_cations": 0.144, "mean_atom_of_the_channel_faces": {"bonds_to_insulator_anions": 1.938, "bonds_to_insulator_cations": 0.0, "bonds_along_the_face": 0.0, "share_with_under_four_bonds": 0.062}, "largest_force_left_ev_angstrom": 0.105, "quench_ps": 15.0, "structure_from_learned_potential": {"lattice_angstrom": [[11.361, 0.0, 0.0], [0.0, 11.361, 0.0], [0.0, 0.0, 32.414]], "sites_fractional": [["Ge", 0.0621, 0.0488, 0.4401], ["Ge", 0.254, 0.2574, 0.4267], ["Ge", 0.006, 0.4502, 0.4453], ["Ge", 0.28, 0.7447, 0.4387], ["Ge", 0.4718, 0.9764, 0.4386], ["Ge", 0.795, 0.2424, 0.4438], ["Ge", 0.473, 0.4658, 0.4398], ["Ge", 0.7506, 0.7594, 0.4445], ["Ge", 0.1256, 0.3809, 0.3871], ["Ge", 0.3811, 0.1202, 0.3914], ["Ge", 0.1334, 0.8715, 0.4004], ["Ge", 0.3878, 0.6152, 0.392], ["Ge", 0.6373, 0.361, 0.4026], ["Ge", 0.8946, 0.1168, 0.3934], ["Ge", 0.6299, 0.8774, 0.3968], ["Ge", 0.8871, 0.6215, 0.406], ["Ge", 0.9999, 0.2506, 0.3482], ["Ge", 0.2484, 0.9963, 0.351], ["Ge", 0.0004, 0.748, 0.3557], ["Ge", 0.2536, 0.5057, 0.3481], ["Ge", 0.5088, 0.251, 0.3522], ["Ge", 0.7528, 0.0015, 0.3519], ["Ge", 0.5065, 0.7535, 0.3512], ["Ge", 0.7548, 0.5018, 0.3569], ["Ge", 0.125, 0.125, 0.3067], ["Ge", 0.375, 0.375, 0.3067], ["Ge", 0.125, 0.625, 0.3067], ["Ge", 0.375, 0.875, 0.3067], ["Ge", 0.625, 0.125, 0.3067], ["Ge", 0.875, 0.375, 0.3067], ["Ge", 0.625, 0.625, 0.3067], ["Ge", 0.875, 0.875, 0.3067], ["Ge", 0.0, 0.0, 0.2629], ["Ge", 0.25, 0.25, 0.2629], ["Ge", 0.0, 0.5, 0.2629], ["Ge", 0.25, 0.75, 0.2629], ["Ge", 0.5, 0.0, 0.2629], ["Ge", 0.75, 0.25, 0.2629], ["Ge", 0.5, 0.5, 0.2629], ["Ge", 0.75, 0.75, 0.2629], ["Ge", 0.125, 0.375, 0.2191], ["Ge", 0.375, 0.125, 0.2191], ["Ge", 0.125, 0.875, 0.2191], ["Ge", 0.375, 0.625, 0.2191], ["Ge", 0.625, 0.375, 0.2191], ["Ge", 0.875, 0.125, 0.2191], ["Ge", 0.625, 0.875, 0.2191], ["Ge", 0.875, 0.625, 0.2191], ["Ge", 0.0, 0.25, 0.1752], ["Ge", 0.25, 0.0, 0.1752], ["Ge", 0.0, 0.75, 0.1752], ["Ge", 0.25, 0.5, 0.1752], ["Ge", 0.5, 0.25, 0.1752], ["Ge", 0.75, 0.0, 0.1752], ["Ge", 0.5, 0.75, 0.1752], ["Ge", 0.75, 0.5, 0.1752], ["Ge", 0.125, 0.125, 0.1314], ["Ge", 0.375, 0.375, 0.1314], ["Ge", 0.125, 0.625, 0.1314], ["Ge", 0.375, 0.875, 0.1314], ["Ge", 0.625, 0.125, 0.1314], ["Ge", 0.875, 0.375, 0.1314], ["Ge", 0.625, 0.625, 0.1314], ["Ge", 0.875, 0.875, 0.1314], ["Ge", 0.0048, 0.9898, 0.0863], ["Ge", 0.2478, 0.254, 0.0899], ["Ge", 0.0009, 0.4967, 0.088], ["Ge", 0.2529, 0.7506, 0.0853], ["Ge", 0.4993, 0.0033, 0.0871], ["Ge", 0.75, 0.2468, 0.0847], ["Ge", 0.5017, 0.4995, 0.0873], ["Ge", 0.7565, 0.7476, 0.0859], ["Ge", 0.1282, 0.376, 0.0447], ["Ge", 0.3782, 0.1429, 0.047], ["Ge", 0.124, 0.8629, 0.0383], ["Ge", 0.3877, 0.6309, 0.0421], ["Ge", 0.6177, 0.3727, 0.0417], ["Ge", 0.8846, 0.1193, 0.0423], ["Ge", 0.6217, 0.8724, 0.044], ["Ge", 0.8856, 0.6169, 0.0418], ["Ge", 0.0332, 0.2251, 0.0001], ["Ge", 0.2471, 0.0201, 0.0081], ["Ge", 0.0421, 0.6897, 0.9931], ["Ge", 0.2584, 0.5018, 0.0031], ["Ge", 0.4585, 0.2902, 0.9955], ["Ge", 0.7617, 0.9822, 0.004], ["Ge", 0.5354, 0.7301, 0.9941], ["Ge", 0.7388, 0.5065, 0.0015], ["Ga", 0.9738, 0.4482, 0.6219], ["O", 0.0971, 0.4096, 0.8028], ["Ga", 0.8184, 0.2581, 0.6638], ["Ga", 0.5716, 0.2237, 0.9016], ["O", 0.1074, 0.0055, 0.8639], ["Ga", 0.7078, 0.444, 0.9081], ["O", 0.6675, 0.2117, 0.5639], ["O", 0.6312, 0.8535, 0.6762], ["Ga", 0.7305, 0.626, 0.5909], ["O", 0.6197, 0.1618, 0.7809], ["N", 0.5245, 0.79, 0.943], ["Ga", 0.911, 0.932, 0.5953], ["O", 0.1161, 0.4281, 0.489], ["N", 0.9258, 0.291, 0.6179], ["Ga", 0.9721, 0.3439, 0.7647], ["O", 0.1348, 0.7275, 0.8741], ["Ga", 0.4911, 0.9244, 0.6602], ["Ga", 0.4254, 0.6101, 0.8112], ["O", 0.8073, 0.8592, 0.4811], ["O", 0.0349, 0.9525, 0.6972], ["O", 0.8453, 0.8817, 0.6441], ["Hf", 0.111, 0.7212, 0.8005], ["O", 0.4676, 0.3511, 0.6107], ["O", 0.3592, 0.1422, 0.6184], ["Ga", 0.332, 0.7663, 0.5318], ["N", 0.9203, 0.3252, 0.4636], ["O", 0.9179, 0.222, 0.5386], ["Ga", 0.6321, 0.0046, 0.766], ["O", 0.3133, 0.2471, 0.704], ["O", 0.5036, 0.4693, 0.6946], ["Ga", 0.0171, 0.6806, 0.6111], ["N", 0.2339, 0.4969, 0.72], ["Ga", 0.1624, 0.9154, 0.5844], ["Ga", 0.3926, 0.0201, 0.9234], ["O", 0.9028, 0.8136, 0.8782], ["Hf", 0.086, 0.1167, 0.9161], ["Hf", 0.8511, 0.6341, 0.7663], ["O", 0.0218, 0.8145, 0.5794], ["O", 0.4995, 0.6962, 0.8523], ["O", 0.761, 0.9441, 0.7989], ["O", 0.9674, 0.7192, 0.946], ["O", 0.546, 0.4073, 0.9126], ["Ga", 0.73, 0.9898, 0.6679], ["O", 0.7009, 0.6146, 0.7189], ["Ga", 0.1623, 0.8471, 0.6851], ["Hf", 0.0571, 0.2476, 0.5086], ["Ga", 0.7471, 0.2474, 0.7615], ["O", 0.9563, 0.6435, 0.8211], ["Ga", 0.096, 0.39, 0.8595], ["O", 0.712, 0.6516, 0.8021], ["O", 0.222, 0.3596, 0.6265], ["O", 0.8563, 0.7944, 0.733], ["Ga", 0.2371, 0.4616, 0.7771], ["O", 0.1051, 0.2673, 0.7381], ["Ga", 0.5964, 0.5105, 0.7414], ["Ga", 0.823, 0.1824, 0.5812], ["Ga", 0.8093, 0.928, 0.8519], ["O", 0.0487, 0.0306, 0.5976], ["Ga", 0.0964, 0.5842, 0.7016], ["N", 0.274, 0.9207, 0.5417], ["O", 0.2608, 0.6014, 0.8073], ["O", 0.4985, 0.755, 0.5302], ["O", 0.1592, 0.133, 0.982], ["Ga", 0.6101, 0.6944, 0.6802], ["O", 0.5792, 0.0612, 0.6515], ["O", 0.8602, 0.0647, 0.8746], ["O", 0.7241, 0.2866, 0.8846], ["O", 0.6759, 0.8474, 0.8716], ["Ga", 0.2431, 0.5157, 0.5988], ["Ga", 0.4078, 0.4538, 0.8867], ["Ga", 0.5793, 0.8451, 0.5702], ["O", 0.0209, 0.2496, 0.8715], ["Ga", 0.9346, 0.8193, 0.6853], ["Ga", 0.2001, 0.874, 0.8704], ["O", 0.2972, 0.4323, 0.5523], ["O", 0.2631, 0.6647, 0.4883], ["O", 0.3455, 0.9615, 0.9727], ["O", 0.4657, 0.8406, 0.6119], ["O", 0.8764, 0.5873, 0.6143], ["Ga", 0.5668, 0.4383, 0.6436], ["O", 0.6515, 0.6545, 0.4636], ["O", 0.5515, 0.0043, 0.5597], ["O", 0.1246, 0.1624, 0.6649], ["O", 0.7537, 0.0131, 0.7245], ["O", 0.2429, 0.0468, 0.7531], ["Ga", 0.2591, 0.2121, 0.7588], ["O", 0.3515, 0.3968, 0.9759], ["O", 0.8196, 0.0136, 0.5584], ["Ga", 0.3066, 0.2184, 0.8587], ["O", 0.4584, 0.5245, 0.4906], ["O", 0.6315, 0.3779, 0.7708], ["Hf", 0.5435, 0.1908, 0.6096], ["N", 0.8694, 0.2425, 0.7184], ["O", 0.2929, 0.6733, 0.576], ["Ga", 0.6662, 0.6927, 0.8525], ["Ga", 0.3502, 0.922, 0.7436], ["Ga", 0.8421, 0.0031, 0.5023], ["O", 0.6406, 0.6168, 0.9837], ["O", 0.3508, 0.3341, 0.7822], ["O", 0.274, 0.1254, 0.9049], ["O", 0.0829, 0.5414, 0.5918], ["O", 0.4976, 0.2043, 0.953], ["N", 0.1619, 0.5976, 0.9711], ["Ga", 0.013, 0.1339, 0.7123], ["O", 0.3365, 0.5958, 0.9047], ["Ga", 0.2791, 0.4879, 0.4998], ["N", 0.16, 0.1673, 0.4597], ["Ga", 0.3142, 0.2834, 0.583], ["Ga", 0.3747, 0.5757, 0.7021], ["O", 0.0441, 0.5202, 0.8901], ["Hf", 0.1243, 0.0117, 0.8007], ["O", 0.2419, 0.8041, 0.7318], ["Ga", 0.8597, 0.2174, 0.8577], ["O", 0.9921, 0.0521, 0.4897], ["Ga", 0.2921, 0.1224, 0.6692], ["O", 0.2338, 0.8578, 0.6336], ["O", 0.497, 0.9225, 0.7635], ["O", 0.3768, 0.8595, 0.4565], ["Ga", 0.631, 0.9039, 0.9229], ["Ga", 0.0677, 0.1933, 0.6104], ["O", 0.8806, 0.4714, 0.754], ["O", 0.0084, 0.8685, 0.7944], ["Ga", 0.3495, 0.7324, 0.6274], ["N", 0.773, 0.9259, 0.9536], ["O", 0.7339, 0.1255, 0.4822], ["O", 0.4705, 0.233, 0.8536], ["O", 0.7215, 0.7838, 0.5793], ["O", 0.7643, 0.5866, 0.8845], ["O", 0.0426, 0.448, 0.6748], ["O", 0.3435, 0.8791, 0.8938], ["O", 0.6654, 0.3056, 0.6462], ["O", 0.6704, 0.542, 0.5489], ["O", 0.9904, 0.2392, 0.9491], ["Ga", 0.9269, 0.6453, 0.8772], ["O", 0.2165, 0.1692, 0.816], ["O", 0.474, 0.4667, 0.8341], ["Ga", 0.5073, 0.321, 0.8039], ["O", 0.1587, 0.2268, 0.5618], ["O", 0.805, 0.1086, 0.6359], ["O", 0.4642, 0.5959, 0.7575], ["O", 0.4855, 0.0552, 0.4864], ["O", 0.0377, 0.9707, 0.9423], ["O", 0.2284, 0.8645, 0.8128], ["O", 0.2609, 0.3703, 0.8763], ["O", 0.4314, 0.1918, 0.5489], ["O", 0.0426, 0.6486, 0.7505], ["O", 0.4445, 0.7181, 0.6822], ["Ga", 0.5808, 0.6193, 0.5131], ["Ga", 0.4252, 0.7376, 0.9019], ["Ga", 0.3885, 0.0352, 0.5394], ["O", 0.8613, 0.2714, 0.8038], ["Ga", 0.6055, 0.1222, 0.5208], ["Ga", 0.9187, 0.8715, 0.9315], ["O", 0.5481, 0.0419, 0.9059], ["O", 0.301, 0.5854, 0.6467], ["O", 0.3378, 0.3765, 0.4553], ["O", 0.6247, 0.5903, 0.6343], ["Ga", 0.8821, 0.94, 0.7602], ["N", 0.0549, 0.7158, 0.6675], ["Ga", 0.1924, 0.358, 0.6848], ["O", 0.3626, 0.9829, 0.6878], ["O", 0.9858, 0.071, 0.7659], ["O", 0.787, 0.436, 0.9569], ["Ga", 0.1693, 0.6096, 0.9127]]}, "structure_after_r2scan": {"lattice_angstrom": [[11.361, 0.0, 0.0], [0.0, 11.361, 0.0], [0.0, 0.0, 32.414]], "sites_fractional": [["Ge", 0.0588, 0.0498, 0.439], ["Ge", 0.2501, 0.2542, 0.4255], ["Ge", 0.0001, 0.4493, 0.4428], ["Ge", 0.2793, 0.7462, 0.4366], ["Ge", 0.4693, 0.9773, 0.4366], ["Ge", 0.7892, 0.2421, 0.4419], ["Ge", 0.4662, 0.4635, 0.4384], ["Ge", 0.7481, 0.7576, 0.4432], ["Ge", 0.1233, 0.3783, 0.3863], ["Ge", 0.3787, 0.1203, 0.3902], ["Ge", 0.131, 0.8717, 0.4005], ["Ge", 0.3856, 0.6139, 0.391], ["Ge", 0.6333, 0.3606, 0.4027], ["Ge", 0.8916, 0.1168, 0.3927], ["Ge", 0.6289, 0.8765, 0.3965], ["Ge", 0.884, 0.6215, 0.4055], ["Ge", 0.9977, 0.2491, 0.3472], ["Ge", 0.2466, 0.9953, 0.3504], ["Ge", 0.9991, 0.7474, 0.3549], ["Ge", 0.2515, 0.5038, 0.3474], ["Ge", 0.5074, 0.2505, 0.3513], ["Ge", 0.7517, 0.0002, 0.3509], ["Ge", 0.5052, 0.7529, 0.3505], ["Ge", 0.7527, 0.5012, 0.3564], ["Ge", 0.125, 0.125, 0.3067], ["Ge", 0.375, 0.375, 0.3067], ["Ge", 0.125, 0.625, 0.3067], ["Ge", 0.375, 0.875, 0.3067], ["Ge", 0.625, 0.125, 0.3067], ["Ge", 0.875, 0.375, 0.3067], ["Ge", 0.625, 0.625, 0.3067], ["Ge", 0.875, 0.875, 0.3067], ["Ge", 0.0, 0.0, 0.2629], ["Ge", 0.25, 0.25, 0.2629], ["Ge", 0.0, 0.5, 0.2629], ["Ge", 0.25, 0.75, 0.2629], ["Ge", 0.5, 0.0, 0.2629], ["Ge", 0.75, 0.25, 0.2629], ["Ge", 0.5, 0.5, 0.2629], ["Ge", 0.75, 0.75, 0.2629], ["Ge", 0.125, 0.375, 0.2191], ["Ge", 0.375, 0.125, 0.2191], ["Ge", 0.125, 0.875, 0.2191], ["Ge", 0.375, 0.625, 0.2191], ["Ge", 0.625, 0.375, 0.2191], ["Ge", 0.875, 0.125, 0.2191], ["Ge", 0.625, 0.875, 0.2191], ["Ge", 0.875, 0.625, 0.2191], ["Ge", 0.0, 0.25, 0.1752], ["Ge", 0.25, 0.0, 0.1752], ["Ge", 0.0, 0.75, 0.1752], ["Ge", 0.25, 0.5, 0.1752], ["Ge", 0.5, 0.25, 0.1752], ["Ge", 0.75, 0.0, 0.1752], ["Ge", 0.5, 0.75, 0.1752], ["Ge", 0.75, 0.5, 0.1752], ["Ge", 0.125, 0.125, 0.1314], ["Ge", 0.375, 0.375, 0.1314], ["Ge", 0.125, 0.625, 0.1314], ["Ge", 0.375, 0.875, 0.1314], ["Ge", 0.625, 0.125, 0.1314], ["Ge", 0.875, 0.375, 0.1314], ["Ge", 0.625, 0.625, 0.1314], ["Ge", 0.875, 0.875, 0.1314], ["Ge", 0.0005, 0.9928, 0.0864], ["Ge", 0.245, 0.2565, 0.0901], ["Ge", 0.9961, 0.4998, 0.0881], ["Ge", 0.2503, 0.7532, 0.086], ["Ge", 0.4951, 0.0071, 0.0875], ["Ge", 0.7461, 0.2488, 0.0849], ["Ge", 0.4983, 0.5031, 0.0871], ["Ge", 0.7526, 0.7511, 0.0856], ["Ge", 0.123, 0.3786, 0.0451], ["Ge", 0.372, 0.1438, 0.0463], ["Ge", 0.1203, 0.8664, 0.0392], ["Ge", 0.3801, 0.6329, 0.0417], ["Ge", 0.6126, 0.3751, 0.0414], ["Ge", 0.8799, 0.1217, 0.0415], ["Ge", 0.6123, 0.8744, 0.0437], ["Ge", 0.8773, 0.6182, 0.0412], ["Ge", 0.0284, 0.2299, 0.0006], ["Ge", 0.2392, 0.0232, 0.0078], ["Ge", 0.0336, 0.6978, 0.9951], ["Ge", 0.2481, 0.5056, 0.0031], ["Ge", 0.45, 0.2936, 0.9956], ["Ge", 0.7501, 0.9861, 0.0031], ["Ge", 0.5241, 0.7342, 0.9938], ["Ge", 0.7283, 0.5108, 0.0003], ["Ga", 0.9566, 0.4517, 0.6197], ["O", 0.0736, 0.4146, 0.8022], ["Ga", 0.8, 0.2613, 0.6614], ["Ga", 0.5523, 0.2267, 0.8998], ["O", 0.0886, 0.0106, 0.8631], ["Ga", 0.6851, 0.4468, 0.9066], ["O", 0.6513, 0.2122, 0.561], ["O", 0.6113, 0.8582, 0.6738], ["Ga", 0.7146, 0.6279, 0.5897], ["O", 0.6016, 0.1613, 0.7779], ["N", 0.5075, 0.7907, 0.942], ["Ga", 0.8949, 0.9347, 0.593], ["O", 0.1085, 0.4301, 0.4863], ["N", 0.9086, 0.2945, 0.6158], ["Ga", 0.9497, 0.3472, 0.7631], ["O", 0.115, 0.7316, 0.8727], ["Ga", 0.4728, 0.9315, 0.6572], ["Ga", 0.4012, 0.6164, 0.8095], ["O", 0.8084, 0.8607, 0.478], ["O", 0.0152, 0.9574, 0.6949], ["O", 0.8272, 0.8855, 0.6415], ["Hf", 0.0871, 0.7243, 0.7998], ["O", 0.4502, 0.357, 0.6085], ["O", 0.3422, 0.1489, 0.6177], ["Ga", 0.3187, 0.7681, 0.5301], ["N", 0.9142, 0.3251, 0.4615], ["O", 0.9042, 0.2241, 0.5368], ["Ga", 0.6137, 0.0051, 0.7633], ["O", 0.2921, 0.2526, 0.703], ["O", 0.4841, 0.4732, 0.693], ["Ga", 0.0004, 0.6841, 0.6094], ["N", 0.213, 0.5012, 0.7187], ["Ga", 0.1469, 0.9189, 0.5818], ["Ga", 0.3742, 0.0217, 0.9208], ["O", 0.8815, 0.8137, 0.8783], ["Hf", 0.0716, 0.1251, 0.9152], ["Hf", 0.8276, 0.6369, 0.7637], ["O", 0.0061, 0.8175, 0.5772], ["O", 0.4758, 0.7011, 0.8511], ["O", 0.7399, 0.9407, 0.7965], ["O", 0.9609, 0.7325, 0.9484], ["O", 0.5239, 0.4122, 0.9103], ["Ga", 0.7119, 0.9933, 0.6651], ["O", 0.6797, 0.6185, 0.7172], ["Ga", 0.1428, 0.8522, 0.6825], ["Hf", 0.0442, 0.2465, 0.5065], ["Ga", 0.7253, 0.2507, 0.7594], ["O", 0.9306, 0.6476, 0.8191], ["Ga", 0.0734, 0.3944, 0.8589], ["O", 0.6872, 0.6521, 0.7999], ["O", 0.2047, 0.3647, 0.6246], ["O", 0.8381, 0.7967, 0.7308], ["Ga", 0.2126, 0.4664, 0.7757], ["O", 0.0833, 0.271, 0.7373], ["Ga", 0.5747, 0.5154, 0.7404], ["Ga", 0.8072, 0.187, 0.579], ["Ga", 0.789, 0.9275, 0.8497], ["O", 0.0325, 0.0335, 0.5955], ["Ga", 0.0762, 0.5892, 0.7], ["N", 0.2607, 0.9229, 0.5395], ["O", 0.2373, 0.6064, 0.8057], ["O", 0.4846, 0.7539, 0.5289], ["O", 0.1505, 0.1354, 0.9822], ["Ga", 0.59, 0.6992, 0.6783], ["O", 0.5626, 0.0661, 0.6479], ["O", 0.8347, 0.0663, 0.8715], ["O", 0.7039, 0.2894, 0.8835], ["O", 0.6554, 0.849, 0.8701], ["Ga", 0.2262, 0.5196, 0.5967], ["Ga", 0.3839, 0.4598, 0.8859], ["Ga", 0.5629, 0.8456, 0.5687], ["O", 0.9974, 0.2537, 0.8711], ["Ga", 0.9155, 0.8239, 0.6831], ["Ga", 0.1802, 0.8779, 0.8685], ["O", 0.2818, 0.4355, 0.5504], ["O", 0.2552, 0.6676, 0.4858], ["O", 0.3334, 0.9657, 0.9709], ["O", 0.4479, 0.8438, 0.6098], ["O", 0.8597, 0.591, 0.6132], ["Ga", 0.5491, 0.4423, 0.6422], ["O", 0.644, 0.6583, 0.4627], ["O", 0.5365, 0.0039, 0.5567], ["O", 0.1052, 0.1675, 0.6634], ["O", 0.7359, 0.0144, 0.7218], ["O", 0.2232, 0.0509, 0.7518], ["Ga", 0.2367, 0.2168, 0.7573], ["O", 0.3421, 0.3998, 0.9765], ["O", 0.8049, 0.0152, 0.5554], ["Ga", 0.2867, 0.2234, 0.8567], ["O", 0.45, 0.5239, 0.4888], ["O", 0.6076, 0.3817, 0.7698], ["Hf", 0.5245, 0.1967, 0.6067], ["N", 0.8486, 0.2463, 0.7164], ["O", 0.2781, 0.676, 0.5743], ["Ga", 0.6417, 0.6957, 0.8501], ["Ga", 0.3308, 0.9268, 0.7406], ["Ga", 0.8363, 0.0048, 0.5], ["O", 0.6301, 0.6224, 0.984], ["O", 0.3265, 0.3394, 0.7814], ["O", 0.2586, 0.1309, 0.9035], ["O", 0.0658, 0.5452, 0.5898], ["O", 0.4917, 0.2095, 0.9531], ["N", 0.1482, 0.6012, 0.9716], ["Ga", 0.9921, 0.1386, 0.7109], ["O", 0.313, 0.6004, 0.9044], ["Ga", 0.2701, 0.4888, 0.4975], ["N", 0.1562, 0.1668, 0.4591], ["Ga", 0.2961, 0.2867, 0.5811], ["Ga", 0.3541, 0.5786, 0.7004], ["O", 0.0202, 0.5265, 0.8891], ["Hf", 0.1042, 0.0156, 0.7992], ["O", 0.2228, 0.8096, 0.729], ["Ga", 0.8376, 0.2192, 0.8557], ["O", 0.9853, 0.0575, 0.4884], ["Ga", 0.2731, 0.1286, 0.6678], ["O", 0.2159, 0.8614, 0.6313], ["O", 0.4773, 0.9256, 0.7607], ["O", 0.3758, 0.8604, 0.4547], ["Ga", 0.6127, 0.9064, 0.9217], ["Ga", 0.0499, 0.1963, 0.6086], ["O", 0.8578, 0.4742, 0.752], ["O", 0.9863, 0.8728, 0.794], ["Ga", 0.3314, 0.7358, 0.6261], ["N", 0.7552, 0.9297, 0.9526], ["O", 0.727, 0.1244, 0.4795], ["O", 0.4506, 0.2382, 0.8518], ["O", 0.7058, 0.7851, 0.577], ["O", 0.74, 0.5888, 0.8822], ["O", 0.0238, 0.4524, 0.6729], ["O", 0.323, 0.8815, 0.8926], ["O", 0.648, 0.3097, 0.6435], ["O", 0.6593, 0.5427, 0.5471], ["O", 0.9871, 0.2521, 0.9498], ["Ga", 0.9003, 0.6455, 0.8745], ["O", 0.1944, 0.1732, 0.8148], ["O", 0.4476, 0.4732, 0.833], ["Ga", 0.4826, 0.331, 0.8029], ["O", 0.1429, 0.2291, 0.5605], ["O", 0.7887, 0.1121, 0.6334], ["O", 0.4419, 0.5999, 0.7561], ["O", 0.477, 0.061, 0.4838], ["O", 0.0157, 0.9842, 0.9417], ["O", 0.2062, 0.8678, 0.8111], ["O", 0.2382, 0.3738, 0.8754], ["O", 0.4111, 0.1945, 0.5478], ["O", 0.0218, 0.6509, 0.7494], ["O", 0.425, 0.7207, 0.6804], ["Ga", 0.5702, 0.6209, 0.5113], ["Ga", 0.4041, 0.7402, 0.9016], ["Ga", 0.3749, 0.0384, 0.5366], ["O", 0.8392, 0.2748, 0.802], ["Ga", 0.6003, 0.1161, 0.5185], ["Ga", 0.903, 0.8775, 0.9305], ["O", 0.5292, 0.0448, 0.9041], ["O", 0.2793, 0.5897, 0.6453], ["O", 0.3313, 0.3759, 0.4533], ["O", 0.6069, 0.5947, 0.6327], ["Ga", 0.862, 0.9425, 0.7581], ["N", 0.0363, 0.7207, 0.6657], ["Ga", 0.1734, 0.3638, 0.6827], ["O", 0.3455, 0.9897, 0.6856], ["O", 0.9656, 0.0735, 0.7641], ["O", 0.7683, 0.4413, 0.9545], ["Ga", 0.1439, 0.6172, 0.9131]]}, "definitions": "The barrier for holes is the channel's valence edge less the insulator's, and that for electrons is the insulator's conduction edge less the channel's. By our own rule, the glass's valence edge passes over one filled level for every 20 anions, which in oxides usually puts it 0.2 to 0.7 eV under the highest, and with nitrogen can put it further. Its conduction edge passes over up to as many empty levels that are spread over fewer than ten atoms.", "run_times": ["r²SCAN and HSE06 on the channel's crystal in our DFT code (8 atoms): 44 s on 16 vCPUs (Intel Xeon).", "melt, quench and vibrations of the glass with PET-MAD, 6 runs (124 atoms): 2,053 to 2,212 s each on 4 vCPUs (AMD EPYC).", "r²SCAN relaxation of the glass in our DFT code, 6 runs (124 atoms): 261 to 579 s each on 16 vCPUs (AMD EPYC, Intel Xeon).", "levels of the glass in our DFT code, once with HSE06 and twice with dielectric-dependent PBE0, 6 runs (124 atoms): 468 to 826 s each on 16 vCPUs (AMD EPYC, Intel Xeon).", "melt and quench of the insulator on the channel with PET-MAD, 10 runs (252 atoms): 632 to 1,482 s each on 16 vCPUs (AMD EPYC, Intel Xeon).", "r²SCAN relaxation of the stack in our DFT code, 10 runs (252 atoms): 307 to 1,088 s each on 16 vCPUs (AMD EPYC, Intel Xeon)."]}